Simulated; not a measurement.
{"formula": "SrCuV2O7", "space_group": "Pnma", "property": "electronic permittivity and Born charges", "method": {"name": "HSE06 perturbation theory, with the ions held, on the structure from r²SCAN, in its magnetic order", "program": "dft", "known_error": "In our tests of HSE06 on 15 magnetic insulators, beside four in which it gave no value or didn't finish, the electronic permittivity was typically 6% from the measured one, and no crystal's mean error was much over 10%, except in two compounds of Eu, whose values were 20 and 51% too high."}, "notes": ["The indices and the reflectance, at normal incidence, hold well below the gap and above the vibrations, and the polarisability is by Clausius and Mossotti's relation. A single permittivity is a mean over directions, and the single index and the reflectance follow from the mean electronic permittivity. The principal indices are listed lowest first, and the birefringence is their spread.", "Tensors have x along a and y in the plane of a and b, and a Born tensor is that of the atom at its site's listed position, with a row for each direction of the field. An element's sites are numbered in the structure's order.", "The structure's stability wasn't tested in HSE06.", "The remaining notes are on the crystal's structure and ground state.", "r²SCAN can choose the wrong magnetic order, or give one to a crystal that really has none."], "caution": "Some of these results are doubtful; see the notes after them.", "values": {"electronic_permittivity": 3.79, "refractive_index": 1.95, "principal_refractive_indices": [1.876, 1.963, 2.002], "birefringence": 0.126, "reflectance_below_the_gap": 0.103, "electronic_polarisability_Å3_per_formula_unit": 16.8, "electronic_permittivity_tensor": [[3.52, 0, 0], [0, 4.01, 0], [0, 0, 3.85]], "born_charges_e": [{"site": "Sr", "mean": 2.74, "tensor": [[3.49, 0, -0.25], [0, 2.4, 0], [-0.04, 0, 2.33]]}, {"site": "Cu", "mean": 2.39, "tensor": [[1.5, 0, -0.05], [0, 3.19, 0], [-0.26, 0, 2.48]]}, {"site": "V1", "mean": 3.88, "tensor": [[3.36, 0, 0.01], [0, 3.9, 0], [-0.29, 0, 4.38]]}, {"site": "V2", "mean": 3.96, "tensor": [[3.57, 0, 0.14], [0, 4.04, 0], [-0.07, 0, 4.26]]}, {"site": "O1", "mean": -1.52, "tensor": [[-3.01, 0, -0.07], [0, -0.79, 0], [-0.08, 0, -0.78]]}, {"site": "O2", "mean": -2.39, "tensor": [[-0.97, 0, 0.19], [0, -1.0, 0], [0.41, 0, -5.21]]}, {"site": "O3", "mean": -1.25, "tensor": [[-2.36, 0, -0.39], [0, -0.58, 0], [-0.27, 0, -0.81]]}, {"site": "O4", "mean": -1.92, "tensor": [[-1.29, -0.55, 0.23], [-1.04, -2.82, 0.91], [0.51, 0.93, -1.66]]}, {"site": "O5", "mean": -1.98, "tensor": [[-1.5, 0.48, -0.23], [0.91, -2.76, 0.66], [-0.51, 0.84, -1.67]]}]}, "structure": {"cell": {"a": 14.441, "b": 5.453, "c": 7.409}, "sites": [["Sr", "4c", 0.2, 0.25, 0.1184], ["Cu", "4c", 0.1368, 0.25, 0.6116], ["V", "4c", 0.3887, 0.25, 0.8571], ["V", "4c", 0.4111, 0.25, 0.3865], ["O", "4c", 0.0247, 0.25, 0.1342], ["O", "4c", 0.3696, 0.25, 0.6175], ["O", "4c", 0.4945, 0.25, 0.9265], ["O", "8d", 0.1417, 0.0008, 0.7959], ["O", "8d", 0.1713, 0.4982, 0.4357]], "relaxed_in": "r²SCAN", "starting_structure": "a measured one from the Crystallography Open Database"}, "ground_state": {"method": "r²SCAN", "program": "dft", "energy_above_hull_meV_per_atom": 7, "magnetic_order": "ferromagnetic", "kind_of_order_is_decided_in_this_method": false}, "notes_on_the_results": {"notes": ["Where the gap without exact exchange is narrow or closed, as it is here, HSE06's electronic permittivity can be far off.", "The remaining notes are on the crystal's structure and ground state.", "The magnetic order is undecided, since the lowest states are too close to rank with confidence.", "Without a U, the gap in r²SCAN of a compound with moments on an open d shell can be several times too narrow."]}, "run_times": {"this_property": ["HSE06 single point (44 atoms, 18 k-points, spin-polarised): 1.9 min on 16 vCPUs (AMD EPYC).", "HSE06 DFPT permittivity and Born charges with their ground state (44 atoms, 18 k-points, further k-points of its own for the field's response, spin-polarised): 20 min on 32 vCPUs (AMD EPYC).", "Together these used 11 vCPU-hours."]}}